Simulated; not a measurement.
{"formula": "Pr2W2O9", "space_group": "P2_1/c", "property": "orbital make-up of the electronic states", "method": {"name": "r²SCAN, with Löwdin's projections of the states", "program": "our DFT code", "known_error": "In our tests on 61 crystals, our DFT code and VASP agreed within 0.05 eV on a centre and 1 point on a share nine times in ten, but another choice of orbitals often changes a share by 10 to 60% of itself, and typically moves a centre by 0.1 eV, or by 0.3 for an early metal's d and 0.7 for a metal's p."}, "notes": ["Our DFT code projects the states on free atoms' orbitals, made orthogonal by Löwdin's method, and our own script averages over energy, so counts and shares are approximate.", "A shell's centre is the mean energy of the middle 80% of its filled states, over all its element's atoms, and its marks are the means around their 10% and 90% points. Its count includes its share of the bonds, so a formally empty shell has one too.", "What a shell has below the lowest energy that is counted, as in the 2s bands of N, O and F, is left out, so its count can be short.", "Energies are from the valence-band top, and states are counted down to −12 eV. A shell may have gaps between its marks, so its centre is a mean and needn't be a level. Weight in a distant band can pull a mark far out, and the centre too.", "The shares of the highest filled and the lowest empty state are means over any states that are degenerate with them. Those within 0.3 eV can differ, since a flatter band nearby can outweigh that state.", "The rest of the states lies in shells that aren't named, such as most elements' outer s, or in no orbital, as between the atoms. Most metals' empty p shells aren't projected on, so their neighbours' counts and shares take in part of that weight.", "The d shell of Pr is wide enough to take in part of the neighbours' states, so its weight in the filled states can be too high.", "These states are calculated without spin–orbit coupling, which would split W 5d.", "The remaining notes are on the crystal's structure and ground state.", "Pr is calculated as trivalent, with its 4f electrons held in the core, so their moment and levels are left out. Its PAW file is pslibrary's, regenerated with an added f projector that was set by agreement with VASP.", "Pr's filled 4f level can really lie above the anions' bands, and narrow the gap greatly.", "The gap in r²SCAN is usually too narrow, unless a real 4f level lies inside it.", "The ground state's values with spin–orbit coupling are our DFT code's without it, plus the changes that VASP finds in r²SCAN, since our DFT code can't add it with our PAW files that hold 4f electrons in the core."], "values": {"filled_shells": {"Pr 5d": {"electrons_per_atom": 1.1, "centre_eV": -2.89, "lower_mark_eV": -4.9, "upper_mark_eV": -0.9}, "W 5d": {"electrons_per_atom": 3.0, "centre_eV": -4.16, "lower_mark_eV": -5.2, "upper_mark_eV": -2.4}, "O 2p": {"electrons_per_atom": 4.8, "centre_eV": -2.25, "lower_mark_eV": -4.7, "upper_mark_eV": -0.5}}, "shares_within_0.3_eV_of_the_valence_band_top_percent": {"O 2p": 96, "Pr 5d": 2, "W 5d": 1, "the rest": 2}, "shares_within_0.3_eV_of_the_conduction_band_bottom_percent": {"W 5d": 62, "O 2p": 25, "Pr 5d": 9, "the rest": 4}, "shares_of_the_highest_filled_state_percent": {"O 2p": 96, "Pr 5d": 1, "W 5d": 1, "the rest": 1}, "shares_of_the_lowest_empty_state_percent": {"W 5d": 66, "O 2p": 21, "Pr 5d": 10, "the rest": 4}}, "structure": {"cell": {"a": 7.684, "b": 9.951, "c": 9.308, "beta": 107.3}, "sites": [["Pr", "4e", 0.2196, 0.0454, 0.4263], ["Pr", "4e", 0.2722, 0.0531, 0.8462], ["W", "4e", 0.0748, 0.7258, 0.4645], ["W", "4e", 0.4279, 0.7479, 0.2626], ["O", "4e", 0.0075, 0.0975, 0.1749], ["O", "4e", 0.0528, 0.1064, 0.6063], ["O", "4e", 0.0873, 0.2106, 0.9275], ["O", "4e", 0.2386, 0.6354, 0.1417], ["O", "4e", 0.2397, 0.6912, 0.8604], ["O", "4e", 0.2693, 0.6235, 0.5778], ["O", "4e", 0.4023, 0.2193, 0.3372], ["O", "4e", 0.4586, 0.0906, 0.6584], ["O", "4e", 0.4889, 0.122, 0.0957]], "relaxed_in": "r²SCAN", "starting_structure": "a measured one from the Crystallography Open Database"}, "ground_state": {"method": "r²SCAN", "program": "our DFT code", "energy_above_hull_meV_per_atom": 0, "magnetic_order_without_4f_moments": "none"}, "run_times": {"this_property": ["Our DFT code, r²SCAN single point with density of states (52 atoms, 36 k-points, 336-point k-mesh for the density of states): 5.1 min on 16 vCPUs (AMD EPYC)."]}}